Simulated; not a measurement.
{"formula": "Sr2LaNi4Ga2", "space_group": "C2/m", "property": "optical response and colour of a metal", "method": {"name": "r²SCAN", "program": "dft", "known_error": "In our tests on 21 metals, its reflectance near 633 nm missed the measured one by 4 percentage points in the median, but by 19 to 28 in copper, TiN and AuAl₂, and in an earlier test by 38 in VN."}, "notes": ["The spectrum is that of independent particles, without local fields or spin–orbit coupling. The free electrons' damping isn't calculated, but taken as 0.1 eV. The transitions between bands are smeared by 0.1 eV, and their lifetimes, which would smooth peaks and dips, are left out.", "A reflectance is a flat surface's at normal incidence, and the colour is that of its mirror reflection in daylight. They and ε are means over polarisations. The film is free-standing and has that mean ε, and the sunlight is AM1.5G. The sphere is far smaller than the wavelength, and a value for a range is a mean over photon energy.", "r²SCAN misplaces the f levels of La, so the transitions from or to them are unreliable.", "The lowest plasmon is taken as the first energy at which ε₁ rises through zero with an ε₂ under 2, or under 5 if that zero is sharp. The strongest peak of energy loss can lie far higher. Over 8 eV ε₁ often grazes zero, so the plasmon can be many eV wide, and another zero could have counted. Its energy hasn't been tested against measurement."], "values": {"unscreened_plasma_energy_of_free_electrons_eV": 3.32, "least_unscreened_plasma_energy_over_polarisations_eV": 2.21, "polarisation_of_plasmon_and_onset": "in the direction in which the crystal conducts best", "lowest_plasmon_eV": 11.59, "interband_onset_eV": null, "reflectance_percent": {"450 nm": 51, "550 nm": 52, "633 nm": 54, "650 nm": 55}, "permittivity_at_633_nm": {"ε1": -2.9, "ε2": 14}, "interband_ε2": {"0.5 eV": 69, "0.75 eV": 38, "1 eV": 29, "1.25 eV": 21, "1.5 eV": 19, "2 eV": 13, "3 eV": 9.0, "5 eV": 5.0}, "plasmonic_quality_−ε1/ε2_at_633_nm": 0.22, "colour_CIELAB": {"L*": 78, "a*": 1, "b*": 1, "C*": 2}, "sunlight_absorbed_by_an_opaque_piece_percent": 41, "daylight_through_a_10_nm_film_percent": 32, "width_of_hyperbolic_range_eV": 0.0, "absorption_of_a_small_sphere_in_water_um2_per_um3": {"400 to 700 nm": 22, "700 to 1350 nm": 6.2}, "mean_interband_ε2_from_800_to_2500_nm": 32}, "structure": {"cell": {"a": 10.539, "b": 4.209, "c": 8.445, "beta": 98.38}, "sites": [["Sr", "4i", 0.3771, 0, 0.6143], ["La", "2a", 0, 0, 0], ["Ni", "4i", 0.0957, 0, 0.6768], ["Ni", "4i", 0.2554, 0, 0.9192], ["Ga", "4i", 0.3229, 0, 0.2055]], "relaxed_in": "r²SCAN", "starting_structure": "a calculated one from the Open Quantum Materials Database"}, "ground_state": {"method": "r²SCAN", "program": "dft", "energy_above_hull_meV_per_atom": 68, "magnetic_order": "none"}, "notes_on_the_results": {"notes": ["The free electrons' plasma energy is 3.32 eV (4.4 along b, 2.9 at 45° from c and 2.2 at 37° from a). The plasmon is given for light polarised in the direction in which the crystal conducts best. With the transitions between bands, the lowest plasmon lies at 11.59 eV, where that polarisation's ε₁ rises through zero and ε₂, with the free electrons' part, is 0.82.", "For light polarised in the direction in which the crystal conducts best, the ε₂ of the transitions between bands is already over 1 at 0.3 eV, the lowest energy that is looked at, so no onset is given. A clear window, in which it stays under 1 just above the plasmon, is looked for only where the plasmon lies under 5 eV.", "At 633 nm, by axis, ε is −7.0 + 11i along b, −6.8 + 16i at 28° from c and 5.0 + 14i at 19° from a. Depending on the polarisation, the reflectance runs from 43 to 60%, a contrast of 17 points.", "The absorption of a small sphere of it in water has no strong, clear peak between 0.5 and 5 eV, but rises to 88 μm² per μm³ by 5 eV. The sphere's plasmon needs ε₁ near −3.5 and a small ε₂.", "From 1.22 eV to 2.56 eV, ε₁ is negative for one polarisation and positive for another, and that is the widest of several such stretches. But to count as hyperbolic it has to be larger in size than ε₂ in both, and no such range is 0.05 eV wide. Within that stretch it comes nearest at 1.96 eV, where ε is −7.0 + 11i along b and 5.0 + 14i at 19° from a."]}, "run_times": {"this_property": ["r²SCAN single point with independent-particle optics (9 atoms, 300 k-points, 162 bands, k·p interpolation between the k-points): 3.4 min on 4 vCPUs (AMD EPYC)."]}}